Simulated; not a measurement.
{"formula": "Fe3Cl8", "space_group": "C2/m", "property": "band gap", "method": {"name": "HSE06, without phonons or spin–orbit coupling", "program": "dft", "known_error": "In our tests on 44 magnetic insulators of 3d metals, HSE06 missed the measured gap, mostly an edge of absorption, by 0.7 eV on average, and was usually too wide."}, "notes": ["Whether the gap is direct is judged in the zone of the magnetic cell, which is twice as large as the crystal's primitive cell and folds its bands.", "Excitations within a partly filled d shell can absorb light far below this gap.", "The remaining notes are on the crystal's structure and ground state.", "r²SCAN+U+rVV10 can choose the wrong magnetic order, or give one to a crystal that really has none."], "structure": {"cell": {"a": 12.605, "b": 7.394, "c": 5.955, "beta": 86.91}, "sites": [["Fe", "2a", 0, 0, 0], ["Fe", "4i", 0.1728, 0, 0.3756], ["Cl", "4i", 0.1648, 0, 0.7522], ["Cl", "4i", 0.3378, 0, 0.2669], ["Cl", "8j", 0.0824, 0.2319, 0.2367]], "relaxed_in": "r²SCAN+U+rVV10 (U = 2.5 eV on Fe)", "starting_structure": "a calculated one from the Open Quantum Materials Database"}, "values": {"band_gap_eV": 2.61, "gap_type": "indirect, but nearly direct", "least_direct_gap_eV": 2.63, "sizes_of_the_largest_moments_within_atomic_spheres_μB": {"Fe": 3.88, "Cl": 0.19}}, "ground_state": {"method": "r²SCAN+U+rVV10", "program": "dft", "energy_above_hull_meV_per_atom": 53, "band_gap_eV": 2.11, "magnetic_order": "antiferromagnetic"}, "run_times": {"this_property": ["HSE06 single point with band energies (22 atoms, 18 k-points, bands at 5 k-points, spin-polarised): 84 s on 16 vCPUs (Intel Xeon)."]}}